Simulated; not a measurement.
{"property": "binding energies and charge levels of a defect pair", "host": "zinc-blende GaAs", "formula": "GaAs", "space_group": "F-43m", "defect": "As on a site of Ga next to an interstitial H", "symbol": "As_Ga–H_i", "method": "The defects' values and the gaps are calculated by DFT, and not measured. The main ones are the hybrid HSE06's, with r²SCAN's beside them where those were obtained. The program is the DFT code, a plane-wave PAW code, at 420 eV, with one mean-value k-point in each supercell. In every functional the cell is held at r²SCAN's lattice, and the host's sites and the distances between them are r²SCAN's. At each charge r²SCAN relaxed many starts in the small cell (sites, bonds made or broken, spins and random moves), and the best of those in the main cell. HSE06 then relaxed the best few at the charges that might be stable, with further starts where a carrier might settle on one atom. In the main cell the lowest states' energies add r²SCAN's change from that k-point to a 2×2×2 mesh. Charged cells have Kumagai and Oba's correction (Phys. Rev. B 89, 195205), by our own code, with the static permittivity. Band edges are the perfect crystal's in the same functional, a hybrid's from a coarse mesh plus r²SCAN's change to a fine one, and they aren't shifted to the measured gap. As a check of the size, r²SCAN's lowest structures were relaxed again in the large cell. There is no spin–orbit coupling, dispersion term or vibrational energy. Each run's spin is collinear and fixed. Open shells with no net spin were tried only on dangling bonds in a covalent crystal, or where some moments had turned over by themselves. Holes on separate anions were mostly tried only with parallel spins, so their net spin is undecided.", "known_error": "Against 60 measured levels of pairs, most of them in Si and none a deep one in an oxide, this method's HSE06 missed by 0.09 eV on average and by at most 0.42, so close levels or spins may be in the wrong order, and 14 of the 60 came out metastable or at or beyond a band's edge. Against 18 measured binding energies HSE06 missed by 0.21 eV on average and by at most 0.74, nearly always binding too strongly. Other functionals' values weren't checked against measurements. Levels in wide-gap oxides and nitrides are probably less sure, since they move with the share of exact exchange. The large cell moved about 95% of r²SCAN's levels and bindings by 0.09 eV or less, though it tends to move a layered host's further. Searching 61 defects again, with three times the random moves, found a lower state in HSE06 for 5 of them, by 0.2 to 0.5 eV, and at 7 of 183 stable charges.", "definitions": "The two parts are nearest neighbours of their kinds of site, and an interstitial lies beside its partner or on an atom beside it. A binding energy is the separate parts' energy less the pair's, so it's positive where they attract. At a fixed charge the parts share it in the cheapest way that their counted states allow, which may leave a hole (h⁺) or an electron (e⁻) to the crystal. At a given Fermi level each has its own stable charge, and electrons come and go at that level. A neutral defect is the lowest of its neutral state and its charged ones with their carriers given to the crystal, at the band's edge or self-trapped. Each charge has the lowest sites, shape and spin that were found for it, so a level may join states on unlike sites. Levels are thermodynamic. Stable charges, structures and unlabelled values are HSE06's. A level at or just beyond an edge is of a localised state, and may lie inside the real gap, above all where HSE06's is too narrow. Another functional's values are for the same charges, from its own valence band, and may lie outside its own gap. They're left out where no such state was obtained in it, or its lowest isn't counted. A state isn't counted if a carrier has over 30% of its weight spread on the far half of the atoms, so shallow, hydrogen-like levels are missing, and such a donor or acceptor shows as charged across the gap. Nor is one in which the host breaks down at an extreme charge, by joining its anions with more holes than the parts bring or by further atoms leaving their sites, though most that have a milder charge's shape do count, as do most pairs with v_O at +2. Such states weren't searched in full. A state's energy is its cell's less the perfect cell's, with its electrons exchanged at the valence band's top and no reservoir for its atoms. Its nearest atoms are in Å from its middle. An atom's moment is the spin in its share of the cell, which can be a neighbour's dangling bond's. A small v is a vacancy.", "notes_with_values_in_HSE06_unless_they_name_another_method": [], "band_gap_eV": {"HSE06": 1.35, "r2SCAN": 0.96}, "binding_energies": {"at_fixed_charge": [{"reaction": "As_Ga(0) + H_i(+1) → As_Ga–H_i(+1)", "binding_eV": {"HSE06": 1.43, "r2SCAN": 1.27, "r2SCAN_in_the_large_cell": 1.27}}, {"reaction": "As_Ga(0) + H_i(-1) → As_Ga–H_i(-1)", "binding_eV": {"HSE06": 1.03, "r2SCAN": 0.99, "r2SCAN_in_the_large_cell": 0.98}}], "by_fermi_level_in_HSE06": [{"fermi_level": "the valence band's top", "reaction": "As_Ga(+2) + H_i(+1) + 2 e⁻ → As_Ga–H_i(+1)", "binding_eV": {"HSE06": 0.09}}, {"fermi_level": "mid-gap", "reaction": "As_Ga(+1) + H_i(+1) + e⁻ → As_Ga–H_i(+1)", "binding_eV": {"HSE06": 1.25}}, {"fermi_level": "the conduction band's bottom", "reaction": "As_Ga(0) + H_i(-1) → As_Ga–H_i(-1)", "binding_eV": {"HSE06": 1.03}}], "between_neutral_defects_in_HSE06": {"binding_eV": {"HSE06": 1.66}, "with_their_carriers_in_the_crystal": ["H_i(+1)"]}}, "stable_charges_in_HSE06": [1, -1], "charge_transition_levels": [{"transition": "(+1/-1)", "above_valence_band_eV": {"HSE06": 1.11, "r2SCAN": 0.84, "r2SCAN_in_the_large_cell": 0.85}, "below_conduction_band_in_HSE06_eV": 0.24}], "levels_of_metastable_charges_between": [{"transition": "(+1/0)", "above_valence_band_eV": {"HSE06": 1.12, "r2SCAN": 0.81, "r2SCAN_in_the_large_cell": 0.82}, "below_conduction_band_in_HSE06_eV": 0.23}, {"transition": "(0/-1)", "above_valence_band_eV": {"HSE06": 1.1, "r2SCAN": 0.87, "r2SCAN_in_the_large_cell": 0.88}, "below_conduction_band_in_HSE06_eV": 0.25}], "parts_alone": {"As_Ga": {"stable_charges_in_HSE06": [2, 1, 0], "charge_transition_levels": [{"transition": "(+2/+1)", "above_valence_band_eV": {"HSE06": 0.49, "r2SCAN": 0.2, "r2SCAN_in_the_large_cell": 0.22}, "below_conduction_band_in_HSE06_eV": 0.86}, {"transition": "(+1/0)", "above_valence_band_eV": {"HSE06": 0.85, "r2SCAN": 0.6, "r2SCAN_in_the_large_cell": 0.61}, "below_conduction_band_in_HSE06_eV": 0.49}]}, "H_i": {"stable_charges_in_HSE06": [1, -1], "charge_transition_levels": [{"transition": "(+1/-1)", "above_valence_band_eV": {"HSE06": 0.91, "r2SCAN": 0.7, "r2SCAN_in_the_large_cell": 0.7}, "below_conduction_band_in_HSE06_eV": 0.44}], "levels_of_metastable_charges_between": [{"transition": "(0/-1)", "above_valence_band_eV": {"HSE06": 0.43, "r2SCAN": 0.3, "r2SCAN_in_the_large_cell": 0.31}, "below_conduction_band_in_HSE06_eV": 0.92}]}}, "states": [{"method": "HSE06, with r²SCAN's change to the finer mesh in its energy", "charge": 3, "stable_for_fermi_levels_eV": null, "net_spin_μB": 0, "structure": "One As lies on a 4-fold site of Ga, with 4 As at 2.45 to 2.48 Å and 1 H at 2.90 Å. One H lies between the sites, with 1 As at 1.53 Å. Those two atoms are 2.90 Å apart. Of the host's other atoms, these have drawn apart: As–Ga from 2.45 to 3.45 Å.", "energy_eV": {"HSE06": -1087.105}, "of_which_Kumagai_Oba_correction_eV": 0.832}, {"method": "HSE06, with r²SCAN's change to the finer mesh in its energy", "charge": 2, "stable_for_fermi_levels_eV": null, "net_spin_μB": 1, "structure": "One As lies 0.41 Å from a 4-fold site of Ga, with 1 H at 1.76 Å and 3 As at 2.43 Å. One H lies between the sites, with 2 As at 1.63 to 1.76 Å. Those two atoms are 1.76 Å apart. Its largest moments, in μB, are 0.25 on As, 0.23 on As and 0.12 on H.", "energy_eV": {"HSE06": -1087.104}, "of_which_Kumagai_Oba_correction_eV": 0.379}, {"method": "HSE06, with r²SCAN's change to the finer mesh in its energy", "charge": 1, "stable_for_fermi_levels_eV": [0.0, 1.11], "net_spin_μB": 0, "structure": "One As lies on a 4-fold site of Ga, with 4 As at 2.47 to 3.06 Å. One H lies between the sites, with 1 As at 1.53 Å. Those two atoms are 4.59 Å apart.", "energy_eV": {"HSE06": -1087.768}, "of_which_Kumagai_Oba_correction_eV": 0.1, "nearest_atoms": ["As -1.32 1.32 1.33", "H 1.32 -1.32 -1.33", "As 0.44 -0.44 -0.44", "As -0.01 2.80 2.81", "As -2.80 0.01 2.81", "As -2.80 2.80 0.02", "As 0.04 -2.96 -2.95", "As 2.96 -0.04 -2.95", "As 2.96 -2.96 -0.04", "Ga -1.43 -1.57 -1.57", "Ga 1.57 1.43 -1.57", "Ga 1.57 -1.57 1.43", "Ga 1.48 -1.48 -4.31", "Ga 1.48 -4.32 -1.47", "Ga 4.32 -1.48 -1.47"], "next_state_found": {"method": "HSE06, with r²SCAN's change to the finer mesh in its energy", "higher_by_eV": {"HSE06": 0.27}, "net_spin_μB": 0, "structure": "One As lies between the sites, with 3 As at 2.45 to 2.46 Å, 1 H at 2.57 Å and 3 Ga at 3.09 Å. One H lies between the sites, with 1 As at 1.50 Å. A 4-fold site of Ga is empty, 1.38 Å from the As and 1.19 Å from the H. Those two atoms are 2.57 Å apart."}}, {"method": "HSE06, with r²SCAN's change to the finer mesh in its energy", "charge": 0, "stable_for_fermi_levels_eV": null, "net_spin_μB": 1, "structure": "One As lies 0.63 Å from a 4-fold site of Ga, with 1 H at 1.56 Å and 4 As at 2.52 to 2.95 Å. One H lies between the sites, with 1 As at 1.56 Å. Those two atoms are 1.56 Å apart. Its largest moments, in μB, are 0.18 on As, 0.18 on As and 0.18 on As.", "energy_eV": {"HSE06": -1086.65}, "of_which_Kumagai_Oba_correction_eV": 0}, {"method": "HSE06, with r²SCAN's change to the finer mesh in its energy", "charge": -1, "stable_for_fermi_levels_eV": [1.11, 1.35], "net_spin_μB": 0, "structure": "One As lies 0.59 Å from a 4-fold site of Ga, with 1 H at 1.57 Å and 4 As at 2.57 to 2.96 Å. One H lies between the sites, with 1 As at 1.57 Å. Those two atoms are 1.57 Å apart.", "energy_eV": {"HSE06": -1085.548}, "of_which_Kumagai_Oba_correction_eV": 0.069, "nearest_atoms": ["As -0.45 0.45 -0.45", "H 0.45 -0.45 0.45", "As 0.76 2.36 0.76", "As 0.76 -0.76 -2.37", "As -2.36 -0.76 0.76", "Ga 2.09 0.82 2.08", "Ga -0.82 -2.09 2.08", "Ga 2.09 -2.09 -0.82", "As -2.16 2.16 -2.16", "As 0.62 -0.62 3.45", "As 3.45 -0.62 0.62", "As 0.62 -3.45 0.62"], "next_state_found": {"method": "HSE06, with r²SCAN's change to the finer mesh in its energy", "higher_by_eV": {"HSE06": 0.26}, "net_spin_μB": 0, "structure": "One As lies between the sites, with 1 H at 1.54 Å and 3 As at 2.55 Å. One H lies between the sites, with 1 As at 1.54 Å. A 4-fold site of Ga is empty, 1.05 Å from the As and 0.49 Å from the H. Those two atoms are 1.54 Å apart."}}], "search": {"charges_tried": [-3, -2, -1, 0, 1, 2, 3, 4, 5], "r2SCAN_relaxations_in_the_small_cell": 524, "r2SCAN_relaxations_in_the_main_cell": 46, "HSE06_relaxations": 15}, "host_crystal": {"lattice": "relaxed in r²SCAN", "primitive_cell_Å": ["2.8335 -2.8335 0.0000", "-2.8335 0.0000 -2.8333", "2.8335 2.8335 0.0000"], "atoms_Å": ["Ga 0.0000 0.0000 0.0000", "As 1.4167 -1.4167 -1.4167"], "static_permittivity_in_r2SCAN_xx_yy_zz": [13.6, 13.6, 13.6], "supercells": {"small": {"atoms": 64, "nearest_image_Å": 11.3}, "main": {"atoms": 216, "nearest_image_Å": 17.0, "matrix": [[3, 6, 3], [3, 0, 3], [3, 0, -3]], "k_point": [0.23, -0.23, -0.25]}, "large": {"atoms": 440, "nearest_image_Å": 23.7}}}, "run_times": ["search of many r²SCAN relaxations, four at a time, in the small cell, 13 runs (64 to 65 atoms): 1,422 to 3,733 s each on 16 vCPUs (AMD EPYC, Intel Xeon).", "r²SCAN relaxation, in the main cell: 72 s on 32 vCPUs (AMD EPYC).", "r²SCAN relaxation, in the main cell, 46 runs: 7 to 30 s each on one H100.", "HSE06 band edges, in the primitive cell (2 atoms): 15 s on 32 vCPUs (AMD EPYC).", "r²SCAN band edges, in the primitive cell, 2 runs (2 atoms): 6 to 25 s each on 32 vCPUs (AMD EPYC).", "HSE06 relaxation, in the main cell, 16 runs: 16 to 53 s each on one H100.", "r²SCAN single point, in the main cell on 2×2×2 k-points: 273 s on 32 vCPUs (AMD EPYC).", "r²SCAN single point, in the main cell on 2×2×2 k-points, 24 runs: 11 to 22 s each on one H100.", "r²SCAN single point, in the main cell, 9 runs: 5 to 8 s each on one H100.", "r²SCAN relaxation, in the large cell, 5 runs: 14 to 34 s each on one H100."]}